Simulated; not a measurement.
{"step": "Ti(CH3CH(CH3)O)2(NH2)* → Ti(CH3CH(CH3)O)2* + NH2*", "face": "TiN(100)", "about": "Part of a network of reactions for the thermal atomic layer deposition of TiN on itself. The slab was cut from the crystal at rev-vdW-DF2's lattice (a = 4.230 Å), and is 6.4 Å thick, with its lowest 50% of atoms held and N and Ti outermost. In rev-vdW-DF2 it had the lowest surface energy of 6 endings with the film's own formula, of 6 low-index faces that aren't polar, each in its smallest cell. In rev-vdW-DF2's tests of this slab with Cl, CO and an adatom, a finer k-mesh than the energies' moved an energy of adsorption by up to 0.03 eV (1.4%), a wider cell (where the site was the same) by 0.010 eV (0.5%), and more held layers by 0.12 eV (6.2%), where the percentages are of those energies' mean size. Its low work function can bring the program's warning of density in the vacuum, but 7.5 Å more vacuum moved the energies of NH₃, NH₂ and Br by under 0.001 eV (0.1% of their binding). Vibrations are taken on a rigid slab, so by the reduced mass the stretch of a bond to one of its N, other than H's, can be a quarter or more too low.", "method": "Plane-wave PAW DFT in our DFT code. rev-vdW-DF2 made the structures and vibrations, from starts that learned potentials proposed, and r²SCAN+rVV10, optB88-vdW and RPBE are single points on those structures. optB88-vdW is close kin to rev-vdW-DF2, so their agreement shows little, and RPBE has no dispersion, so it binds large fragments too weakly. A star marks what is adsorbed. Each fragment is alone in its cell on a clean face, where a film that grows is crowded and rough. Energies are electronic, with no zero-point energy unless they say so. The slab is Ti60N60, with its lowest 60 atoms held, in a cell of 1.34 nm² by 25 Å, with a dipole correction. Its k-mesh is 2×2 shifted for structures and 2×2 shifted for energies, which are extrapolated from a Gaussian smearing of 0.2 eV. Each energy had a search for lower electronic states. rev-vdW-DF2's also tested for a magnet, and the other methods have spin only where it found one. Wavenumbers are with the slab held still, so by the reduced mass the stretch of a bond to one of its atoms is too low, by up to about half where that atom is much the lighter. Reactants and products are each at their lowest found, and apart, from runs that aren't among those timed here. Atoms count as bonded within 1.22 times the sum of their covalent radii plus 0.1 Å, and hollows of different stacking aren't told apart.", "search": "The learned potential PET-MAD began 18 scans and 40 guesses with the bonds half made, and refined the lowest, which it also tried at 24 other places. Another learned potential climbed from 32 copies of the lowest tops. DFT tried 3 of the lowest paths, and a lower one may exist. Moves between sites and conformers are taken to be faster than the step. One calculator jumped between all these structures, which is the likely cause of any warning on its trajectory's energy.", "known_errors": ["Against 15 barriers of small molecules on Ru, Rh, Ir and NiAl, derived from measurements (three are those of functionals that match molecular beams, one of them RPBE), the mean absolute error was 0.41 eV (46% of the mean size) in rev-vdW-DF2, 0.50 (55%) in r²SCAN+rVV10, 0.35 (39%) in optB88-vdW and 0.16 (18%) in RPBE. On average rev-vdW-DF2 put the 7 from the gas 0.56 eV (77%) too low, the 5 splittings on the surface 0.29 eV (31%) too low and the 3 recombinations 0.28 eV (22%) too high. In rev-vdW-DF2, 29 differences between them of over 0.2 eV (0.87 on average) were 58% off, and 86% had the right sign. So rev-vdW-DF2 missed our pass mark (0.2 eV and 25%, with differences under 50% off and 85% right in sign). RPBE met it. Trends between faces are barely tested. No measured case had a halogen, a precursor or a large ligand, or was on Mo or a silicide.", "In all 26 whole reactions that were checked against tabulated enthalpies (of metal halides, carbonyls and RuO₄), all four methods put the way from the gaseous precursor to the film too far uphill, by a mean 1.6 to 1.9 eV a molecule (47% to 57% of the mean size). Their spread doesn't show this error, and how it's shared among the steps is unknown.", "A random 162 steps were searched again on PET-MAD alone, about three times as hard and from another seed. In rev-vdW-DF2 its top was over 0.1 eV lower (about 14% of a typical barrier) in 24, and that much higher in 11. Only 10 of the lower ones were converged saddles that lead to the products, and those were at most 0.5 eV lower.", "As a test of the program alone, VASP made r²SCAN+rVV10 single points on the same structures for 1099 steps of smaller fragments without spin. Its barriers differed from our DFT code's by a mean 0.004 eV (0.6% of their mean size), and by at most 0.03."], "outcome": "The top is a saddle that was converged on DFT's forces, with a negative curvature along its mode. DFT relaxations from its two sides gave the structures before and after it. Those could stop at 0.05 eV/Å, so either may be a shelf and no true minimum.", "top_above_the_reactants_eV": {"rev-vdW-DF2": 1.3, "r²SCAN+rVV10": 1.31, "optB88-vdW": 1.28, "RPBE": 1.28, "range": "0.03 eV, 2% of their mean size (0.03 eV without RPBE)"}, "reaction_energy_eV": {"rev-vdW-DF2": 1.08, "r²SCAN+rVV10": 1.09, "optB88-vdW": 1.03, "RPBE": 0.96, "range": "0.13 eV, 13% of their mean size (0.06 eV without RPBE)", "signs": "agree"}, "rates": {"about": "By transition-state theory, at kT/h over the highest in free energy of the top and the two sides, with no tunnelling, diffusion or count of equivalent paths. Where two fragments meet, a constant is per site, and is to be multiplied by both coverages. The adsorbate's atoms vibrate harmonically on a rigid slab, with imaginary modes and those under 50 cm⁻¹ raised to that, which understates the entropy of what is loosely bound.", "°C": [200, 300, 400], "forward": {"rev-vdW-DF2_zero_point_change_to_the_top_eV": -0.02, "rev-vdW-DF2_prefactor_over_the_top_at_300_°C_per_s": "5.8e+12", "log10_rate_constant_per_s": {"rev-vdW-DF2": [-0.8, 1.6, 3.3], "r²SCAN+rVV10": [-1.0, 1.4, 3.1], "optB88-vdW": [-0.6, 1.8, 3.4], "RPBE": [-0.6, 1.7, 3.4], "range": [0.4, 0.4, 0.3], "range_without_RPBE": [0.4, 0.4, 0.3]}}, "backward": {"rev-vdW-DF2_zero_point_change_to_the_top_eV": 0.02, "rev-vdW-DF2_prefactor_over_the_top_at_300_°C_per_s": "1.2e+12", "log10_rate_constant_per_s": {"rev-vdW-DF2": [9.6, 10.0, 10.3], "r²SCAN+rVV10": [9.5, 9.9, 10.2], "optB88-vdW": [9.3, 9.7, 10.0], "RPBE": [8.5, 9.1, 9.5], "range": [1.1, 0.9, 0.8], "range_without_RPBE": [0.3, 0.3, 0.3]}}}, "in_rev-vdW-DF2": {"apart": {"Ti(CH3CH(CH3)O)2(NH2)*": "Ti to 1 N and 4 Ti; O to 1 Ti (×2); N to 1 Ti", "Ti(CH3CH(CH3)O)2*": "Ti to 1 N and 4 Ti; O to 1 Ti (×2)", "NH2*": "N to 1 Ti"}, "along_the_path": {"before": {"eV_against_the_top_on_the_structures_mesh": -1.29, "parting_Ti1–N24_Å": 2.01, "bonded": "Ti to 1 N and 4 Ti; O to 1 Ti (×2); N to 1 Ti"}, "top": {"eV_against_the_top_on_the_structures_mesh": 0.0, "parting_Ti1–N24_Å": 2.99, "bonded": "Ti to 1 N and 4 Ti; O to 1 Ti (×2); N to 2 Ti"}, "after": {"eV_against_the_top_on_the_structures_mesh": -0.12, "parting_Ti1–N24_Å": 3.54, "bonded": "Ti to 1 N and 4 Ti; O to 1 Ti (×2); N to 2 Ti"}}, "at_the_top": {"bonds_to_the_slab_Å": {"Ti1–N(s)": [1.89], "Ti1–Ti(s)": [2.85, 2.91, 2.92, 3.02], "O12–Ti(s)": [2.21], "O23–Ti(s)": [2.19], "N24–Ti(s)": [2.18, 2.56]}, "own_bonds_Å": {"C2–C6": 1.52, "C6–C8": 1.52, "Ti1–O12": 1.92, "C6–O12": 1.43, "C13–C17": 1.52, "C17–C19": 1.52, "Ti1–O23": 1.94, "C17–O23": 1.43}, "bader_charge_e": -0.54, "bader_charges_e": {"Ti1": 1.46, "C2": 0.01, "C6": 0.53, "C8": 0.02, "O12": -1.19, "C13": 0.01, "C17": 0.53, "C19": 0.02, "O23": -1.19, "N24": -1.23}, "work_function_eV": {"clean": 3.18, "with_it": 2.72}, "d_band_centre_of_the_bonded_atoms_when_clean_eV": 0.79, "moment_of_the_cell_μB": 0.49, "largest_move_of_a_slab_atom_Å": 0.2, "wavenumbers_cm-1": "213i 51 58 63 69 76 78 86 132 146 149 179 186 222 228 236 263 274 302 334 348 371 399 402 479 493 517 542 549 565 701 828 830 891 894 911 912 947 958 1101 1107 1117 1117 1145 1148 1290 1293 1304 1306 1335 1336 1352 1353 1422 1424 1428 1430 1436 1439 1448 1453 1469 2824 2836 2914 2920 2931 2933 2980 2986 2999 3001 3002 3004 3006 3010 3328 3434", "structure_Å": "Ti1 0.00 0.00 1.88; C2 -2.43 0.03 4.29; H3 -3.26 0.01 5.01; H4 -1.54 0.42 4.81; H5 -2.23 -1.00 3.96; C6 -2.76 0.91 3.09; H7 -3.66 0.49 2.58; C8 -3.05 2.35 3.49; H9 -3.91 2.40 4.18; H10 -3.31 2.95 2.60; H11 -2.17 2.80 3.97; O12 -1.69 0.88 2.16; C13 1.06 -2.22 4.19; H14 1.36 -3.02 4.88; H15 1.01 -1.28 4.76; H16 0.05 -2.46 3.80; C17 2.04 -2.10 3.03; H18 2.06 -3.06 2.48; C19 3.45 -1.77 3.50; H20 3.46 -0.81 4.05; H21 3.84 -2.56 4.16; H22 4.13 -1.68 2.63; O23 1.59 -1.09 2.13; N24 2.22 2.01 1.87; H25 2.07 2.81 2.50; H26 2.54 1.21 2.43; Ti(s) -1.92 1.08 -0.03; Ti(s) 1.11 1.83 0.01; Ti(s) -1.19 -1.95 -0.09; Ti(s) 1.82 -1.20 -0.05; N(s) -0.05 -0.05 0.00; Ti(s) 3.87 2.46 -0.03"}}, "notes": ["Whatever has over nine atoms other than H is in a wider cell than the rest. Each energy is taken against its own cell's clean slab."], "run_times": ["a search for a fragment's poses with the learned potential PET-MAD (146 atoms): 1,172 s on 16 vCPUs (AMD EPYC).", "a search for a step's saddles with the learned potential PET-MAD (146 atoms): 1,407 s on 16 vCPUs (AMD EPYC).", "rev-vdW-DF2 search for a saddle and its ends in our DFT code, with the learned potential PET-MAD choosing the steps, 2 runs (146 atoms): 2,108 to 5,353 s each on 16 vCPUs (Intel Xeon).", "rev-vdW-DF2 relaxation of a slab in our DFT code (120 atoms): 53 s on 16 vCPUs (AMD EPYC).", "rev-vdW-DF2 single point on a slab in our DFT code, with a search for lower electronic states, 3 runs (120 to 146 atoms): 85 to 949 s each on 16 vCPUs (AMD EPYC, Intel Xeon).", "r²SCAN+rVV10 single point on a slab in our DFT code, with a search for lower electronic states, 2 runs (120 to 146 atoms): 297 to 887 s each on 16 vCPUs (AMD EPYC, Intel Xeon).", "optB88-vdW single point on a slab in our DFT code, with a search for lower electronic states, 2 runs (120 to 146 atoms): 63 to 950 s each on 16 vCPUs (AMD EPYC, Intel Xeon).", "RPBE single point on a slab in our DFT code, with a search for lower electronic states, 2 runs (120 to 146 atoms): 45 to 368 s each on 16 vCPUs (Intel Xeon).", "searches for saddles and their ends with a learned potential, and not DFT (146 atoms): 34 s on one shared H100.", "rev-vdW-DF2 force constants of an adsorbate by finite differences in our DFT code, 5 runs (146 atoms): 1,486 to 4,280 s each on 16 vCPUs (AMD EPYC, Intel Xeon)."]}